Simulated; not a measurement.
{"title": "SiH₃(g) + H* → SiH₄(g), at a surface C atom on H-covered 4H-SiC(000-1)", "sort": "abstraction by a radical", "process": "epitaxy on 4H-SiC from the vapour, or its doping, pretreatment or contamination", "equation": "SiH₃(g) + H* → SiH₄(g)", "surface": "H-covered 4H-SiC(000-1): the face that ends in C. Each dangling bond bears H. The site is a surface C atom. In the equation, * marks a group on the surface.", "molecules": ["the silyl radical"], "series": [{"series": "abstraction by a radical, as the reaction changes (crystal: 4H-SiC; face: (000-1); cover of the other sites: H; at a surface C atom)", "what_changes": "the reaction", "here": "SiH₃(g) + H* → SiH₄(g)"}, {"series": "abstraction by a radical, as the face changes (reaction: SiH₃(g) + H* → SiH₄(g); crystal: 4H-SiC; cover of the other sites: H)", "what_changes": "the face", "here": "(000-1), at a surface C atom"}], "method": {"slab": "The slab has 8 atomic layers, and was built at the bulk's r²SCAN+rVV10 lattice constants. Its lowest two layers are held, as is the underside's ending of H. The top's reconstruction and cover were chosen, and weren't tested against others. For this record DFT relaxed all but the 36 held atoms of the slab's 120 (Si₄₈C₄₈H₂₄), in a periodic cell of 10.65 by 10.65 Å at 120° (0.98 nm²) that is 27.5 Å high. Any DFT that went into making the slab beforehand, as for its lattice constants, was done in our DFT code, another plane-wave PAW code.", "dft": "Plane-wave PAW DFT in VASP 6.6.1, with a cutoff of 500 eV, a 2×2 mesh of k-points shifted from Γ by 0.5 and 0.5 of a step, Gaussian smearing of 0.02 eV and a dipole correction. Each gas is one molecule in a box, at the same cutoff. The PAW datasets are VASP's C_GW_new, H_GW and Si, whose projectors are applied in real space on slabs. Structures were converged on r²SCAN+rVV10's own forces, to 0.03 eV/Å unless a doubt says otherwise, by our optimiser, in which a learned potential only chooses the next point. Each energy is then a single point from a fresh start, with its total moment held at a whole number. Where a closed shell on a slab had orbitals that polarise easily, or a narrow gap, a start with opposed moments was tried too, and a triplet if that won, if the gap was narrow or, in r²SCAN+rVV10, if one atom had filled and empty levels close together. A molecule with a small gap was tried at other total moments. Other methods began from r²SCAN+rVV10's moments, and on a slab kept an open shell's total. The lowest state is given, and that search can miss a lower one. The values in HSE06-D3(BJ), rev-vdW-DF2 and RPBE are such single points on r²SCAN+rVV10's structures, and not those methods' own minima or saddles. RPBE has no dispersion term, so can put a state that dispersion binds, as it does a large adsorbed molecule, far too high. Short launches in RPBE start each run, seed its spins, and print the charges of r²SCAN+rVV10's orbitals, which they then hold still. Their energies and forces, of which VASP can warn, aren't used.", "search": "Paths were searched with the potential PET-MAD (PET-MAD-S 1.6, learned from r²SCAN without spin), with D3(BJ) added. From 1 choice of reacting atoms it relaxed 101 poses with the bonds half made, tried to climb from 7 of them to saddles, and drove the bonds from 10 other starts, and found 13 paths, repeats included. One of the lowest paths was then tried in DFT. Each saddle has a negative curvature in DFT, and was followed down on both sides. A lower path, or another reaction altogether, may exist. Any barrier between the gas and the path's start wasn't searched for in DFT.", "clusters": "A value “on a cluster” is the slab's in HSE06-D3(BJ), plus the named method's less HSE06-D3(BJ)'s on CH13Si4, which is cut from each structure around the reacting atoms, with H on its 9 cut bonds. A gas is its own cluster. Those runs are PySCF's, all-electron and scalar-relativistic (X2C), with density fitting and no counterpoise correction. The functionals are in x2c-TZVPPall with added diffuse functions, and the VV10 and rVV10 terms are evaluated on densities that were converged without them. CCSD(T) is on restricted Hartree–Fock orbitals in x2c-TZVPPall, with a frozen core, and without the empty natural orbitals that MP2 and HSE06 hardly fill. MP2 adds those orbitals and the step to x2c-QZVPPall with diffuse functions, without extrapolating. Whatever the cluster leaves out, such as most of a molecule's binding by dispersion, stays the hybrid's. As a test of the cut, the change from r²SCAN+rVV10 to HSE06-D3(BJ) in the barrier differs by 0.02 eV between cluster and slab, or 3% of that value. In six other cases, ωB97M-V's values on a cluster lay a mean 0.07 eV (6%) from its values on the whole slab in our DFT code, mostly binding more, and 0.19 eV (25%) for one adsorption.", "zero_point_terms": "They are harmonic, from the vibrations of 9 atoms at and around the reacting bonds, with all the others held. Each is for r²SCAN+rVV10's own states, and needn't suit a method whose value is between others. DFT's are from central differences of 0.03 Å, which soften the turning of an X–H, so that a free H₂'s or HF's reads up to about 200i cm⁻¹. "}, "known_errors": ["This sort of step missed our check against measurements. Against 3 measured activation energies for an H atom to take hydrogen from silicon or diamond, with zero-point terms added and the lowest of our mechanisms for each, r²SCAN+rVV10 was off by 0.15 eV on average (131% of their mean size), and too low in each. Most of that error is diamond's, as silicon has almost no barrier. These checks, and any counts of repeated searches, are from calculations in our DFT code, another code. On our DFT code's structures for 81 cases, VASP's barriers and energies differed from that code's by a mean 0.016 eV in r²SCAN+rVV10 (1.4% of their mean size), by 0.009 eV or less in HSE06-D3(BJ) and RPBE (under 1%), and by 0.031 eV in rev-vdW-DF2 (3%). In the 38 quickest of 64 cases that were repeated whole, r²SCAN+rVV10's values differed by a median 0.013 eV (1%). But three of those searches ended with another path or site, and had values up to fourfold, or 1.5 eV, apart.", "In 94 random steps of this kind, a second search with two to four times the tries found a path more than 0.1 eV lower, or one with no barrier, in 6, where barriers averaged 1.0 eV. Six slower ones hadn't ended, and neither search can find a mechanism that wasn't among its routes.", "In our DFT code, a finer k-mesh moved barriers and reaction energies by under 0.01 eV on average (under 1%), and by 0.17 eV at most.", "Energies are electronic ones, extrapolated to no smearing, with no zero-point, thermal or entropy terms and no spin–orbit coupling. They hold for this slab and coverage, and the slab's size wasn't varied for this case."], "reacting_bonds": {"site_and_mechanism": "the radical bonds to the H atom", "bonds_to_form": ["Si121–H119"], "bonds_to_break": ["C6–H119"]}, "outcome": "One saddle was found on the path. The path's largest rise is from the path's start to the products apart.", "values": [{"quantity": "barrier", "definition": "The energy of the saddle less that of the path's start.", "eV": {"r²SCAN+rVV10": 0.53, "CCSD(T) on a cluster": 0.67, "HSE06-D3(BJ)": 0.57, "rev-vdW-DF2": 0.48, "RPBE": 0.6, "ωB97M-V on a cluster": 0.66}, "agreement": "The slab's 3 methods with dispersion span 0.09 eV, or 17% of r²SCAN+rVV10's value.", "zero_point_term_to_add_eV": {"r²SCAN+rVV10": -0.12}}, {"quantity": "saddle's energy from the gas", "definition": "The energy of the saddle less that of the reactants apart. It's negative where the saddle lies below the gas's level.", "eV": {"r²SCAN+rVV10": 0.36, "CCSD(T) on a cluster": 0.45, "HSE06-D3(BJ)": 0.31, "rev-vdW-DF2": 0.29, "RPBE": 0.65, "ωB97M-V on a cluster": 0.44}, "agreement": "The slab's 3 methods with dispersion agree on the sign, and span 0.07 eV, or 19% of r²SCAN+rVV10's value. RPBE, without dispersion, has the same sign as r²SCAN+rVV10.", "zero_point_term_to_add_eV": {"r²SCAN+rVV10": -0.11}}, {"quantity": "reverse barrier", "definition": "The energy of the saddle less that of the path's end.", "eV": {"r²SCAN+rVV10": 0.11, "CCSD(T) on a cluster": 0.2, "HSE06-D3(BJ)": 0.07, "rev-vdW-DF2": 0.05, "RPBE": 0.22, "ωB97M-V on a cluster": 0.22}, "agreement": "The slab's 3 methods with dispersion span 0.06 eV, or 55% of r²SCAN+rVV10's value.", "zero_point_term_to_add_eV": {"r²SCAN+rVV10": -0.08}}, {"quantity": "largest rise", "definition": "Each method's own largest rise from one state to a later one, between the reactants and the products, among the states that it calculated. In r²SCAN+rVV10 it's from the path's start to the products apart.", "eV": {"r²SCAN+rVV10": 0.57, "CCSD(T) on a cluster": 0.67, "HSE06-D3(BJ)": 0.74, "rev-vdW-DF2": 0.61, "RPBE": 0.65, "ωB97M-V on a cluster": 0.66}, "agreement": "The slab's 3 methods with dispersion span 0.17 eV, or 30% of r²SCAN+rVV10's value.", "zero_point_term_to_add_eV": {"r²SCAN+rVV10": -0.04}}, {"quantity": "adsorption energy", "definition": "The energy of the path's start less that of the reactants apart. It's negative where the gas binds, before it reacts. Only places near the reacting sites were searched.", "eV": {"r²SCAN+rVV10": -0.17, "CCSD(T) on a cluster": -0.22, "HSE06-D3(BJ)": -0.26, "rev-vdW-DF2": -0.2, "RPBE": 0.05, "ωB97M-V on a cluster": -0.22}, "agreement": "The slab's 3 methods with dispersion agree on the sign, and span 0.09 eV, or 53% of r²SCAN+rVV10's value. RPBE, without dispersion, has the opposite sign to r²SCAN+rVV10.", "zero_point_term_to_add_eV": {"r²SCAN+rVV10": 0.02}}, {"quantity": "reaction energy", "definition": "The energy of the products apart less that of the reactants apart. It's negative where the step releases energy. The surface after was relaxed from this path's end, and may not be in its lowest form.", "eV": {"r²SCAN+rVV10": 0.39, "CCSD(T) on a cluster": 0.43, "HSE06-D3(BJ)": 0.47, "rev-vdW-DF2": 0.41, "RPBE": 0.36, "ωB97M-V on a cluster": 0.41}, "agreement": "The slab's 3 methods with dispersion agree on the sign, and span 0.08 eV, or 21% of r²SCAN+rVV10's value. RPBE, without dispersion, has the same sign as r²SCAN+rVV10.", "zero_point_term_to_add_eV": {"r²SCAN+rVV10": -0.02}}, {"quantity": "reaction energy before anything leaves", "definition": "The energy of the path's end less that of the reactants apart.", "eV": {"r²SCAN+rVV10": 0.25, "CCSD(T) on a cluster": 0.25, "HSE06-D3(BJ)": 0.24, "rev-vdW-DF2": 0.24, "RPBE": 0.43, "ωB97M-V on a cluster": 0.22}, "agreement": "The slab's 3 methods with dispersion agree on the sign, and span 0.01 eV, or 4% of r²SCAN+rVV10's value. RPBE, without dispersion, has the same sign as r²SCAN+rVV10.", "zero_point_term_to_add_eV": {"r²SCAN+rVV10": -0.02}}, {"quantity": "desorption energy of what leaves", "definition": "The energy of the products apart less that of the path's end. It includes the surface's relaxation afterwards, and no barrier to it was searched for.", "eV": {"r²SCAN+rVV10": 0.15, "CCSD(T) on a cluster": 0.18, "HSE06-D3(BJ)": 0.23, "rev-vdW-DF2": 0.17, "RPBE": -0.07, "ωB97M-V on a cluster": 0.19}, "agreement": "The slab's 3 methods with dispersion agree on the sign, and span 0.08 eV, or 53% of r²SCAN+rVV10's value. RPBE, without dispersion, has the opposite sign to r²SCAN+rVV10.", "zero_point_term_to_add_eV": {"r²SCAN+rVV10": 0.0}}], "rate_constants": {"about": "log₁₀ of rates in s⁻¹ over one saddle at one site, by harmonic transition-state theory. Each takes its method's energies, and r²SCAN+rVV10's quantum vibrations of the atoms that the zero-point terms cover, with those under 50 cm⁻¹ raised to that. The spread is that of the methods with dispersion. It isn't the whole error, since tunnelling, other paths, anharmonic motion and the other atoms' entropy are left out. None is given where a barrier is too low for the theory, or from a molecule that the method binds by under 3kT. They haven't been checked against measurements, and aren't rates of growth or etching.", "tables": [{"of": "From the gas over the saddle. It's for a free site and an ideal gas at 1 Torr, and holds while adsorbed molecules mostly desorb again. None is given where they would mostly fill the site.", "rates": [{"celsius": 1100, "log10_per_second": {"r²SCAN+rVV10": 3.4, "CCSD(T) on a cluster": 3.1, "HSE06-D3(BJ)": 3.6, "rev-vdW-DF2": 3.7, "RPBE": 2.4, "ωB97M-V on a cluster": 3.1}, "spread_in_decades": 0.6}, {"celsius": 1350, "log10_per_second": {"r²SCAN+rVV10": 3.7, "CCSD(T) on a cluster": 3.5, "HSE06-D3(BJ)": 3.9, "rev-vdW-DF2": 4.0, "RPBE": 2.8, "ωB97M-V on a cluster": 3.5}, "spread_in_decades": 0.5}, {"celsius": 1600, "log10_per_second": {"r²SCAN+rVV10": 4.0, "CCSD(T) on a cluster": 3.7, "HSE06-D3(BJ)": 4.1, "rev-vdW-DF2": 4.2, "RPBE": 3.2, "ωB97M-V on a cluster": 3.8}, "spread_in_decades": 0.5}]}]}, "notes": ["HSE06-D3(BJ)'s exact exchange is on VASP's coarser grid (PRECFOCK = Fast). "], "states": {"about": "All of these are r²SCAN+rVV10's, unless a key names another method. An atom's number is its place in the cell, and a bonded neighbour is any atom within about 1.3 times the sum of the covalent radii, which at a saddle can be a mere contact. Energies count from the surface before the step, with any arriving gas far away. An imaginary wavenumber is from DFT's curvature along a direction that the optimiser's model gave, so its size is roughly a lower limit. Stiff vibrations are the harmonic ones above 1300 cm⁻¹, of the atoms around the reacting bonds alone. An atom's moment is that within its Voronoi cell. A slab's gap and edges are those of the whole thin slab at its k-points, surface states and underside included, so they aren't the material's own. Those points omit Γ, so they can overstate even the slab's gap, and serve only to compare states. Where a molecule has no bound empty level, its LUMO is a state of its box. The dipole is the whole cell's, and is positive where its positive end is on top. Bader's charges are from VASP's smooth valence density, in basins that critic2 found, and in tests lay up to 0.23 e from those of our DFT code (about 6% of Si's, and 10% of H's). ", "in_order": [{"state": "the surface before the step", "is": "a minimum", "lengths_Å": {"C6–H119": 1.1}, "stiff_vibrations_per_cm": [2989], "bonded_neighbours_Å": {"C6": "H119 1.10, Si20 1.87, Si17 1.87, Si16 1.87", "H119": "C6 1.10"}, "bader_charges_e": {"C6": -2.11, "H119": 0.03}, "gap_eV": {"r²SCAN+rVV10": 3.24, "HSE06-D3(BJ)": 3.81}, "band_edges_from_the_vacuum_eV": {"r²SCAN+rVV10": {"highest_filled": -4.18, "lowest_empty": -0.94}, "HSE06-D3(BJ)": {"highest_filled": -4.56, "lowest_empty": -0.75}}, "dipole_e_Å": 1.11}, {"state": "the arriving gas", "is": "a molecule of SiH₃", "stiff_vibrations_per_cm": [2203, 2241, 2242], "bonded_neighbours_Å": {"Si121": "H124 1.48, H122 1.48, H123 1.48"}, "bader_charges_e": {"Si121": 1.94}, "moments_muB": {"molecule": 1.0, "Si121": 0.73}, "homo_lumo_gap_eV": {"r²SCAN+rVV10": 2.7, "HSE06-D3(BJ)": 3.1}}, {"state": "the path's start", "is": "a minimum", "energy_eV": -0.17, "lengths_Å": {"Si121–H119": 2.99, "C6–H119": 1.1}, "stiff_vibrations_per_cm": [2194, 2231, 2234, 2995], "bonded_neighbours_Å": {"C6": "H119 1.10, Si16 1.87, Si17 1.87, Si20 1.87", "H119": "C6 1.10", "Si121": "H123 1.48, H122 1.48, H124 1.48"}, "bader_charges_e": {"C6": -2.1, "H119": 0.01, "Si121": 1.93, "sum over the atoms from the gas": 0.01}, "moments_muB": {"cell": 1.0, "Si121": 0.64}, "gap_eV": {"r²SCAN+rVV10": 1.19, "HSE06-D3(BJ)": 1.65}, "dipole_e_Å": 1.08}, {"state": "the saddle", "is": "a saddle", "energy_eV": 0.36, "lengths_Å": {"Si121–H119": 1.61, "C6–H119": 1.59}, "angles_deg": {"C6–H119–Si121": 178}, "imaginary_wavenumber_per_cm": 692, "stiff_vibrations_per_cm": [2193, 2211, 2212], "bonded_neighbours_Å": {"C6": "Si20 1.85, Si16 1.85, Si17 1.85", "H119": "Si121 1.61", "Si121": "H124 1.49, H122 1.49, H123 1.49, H119 1.61"}, "bader_charges_e": {"C6": -2.19, "H119": -0.41, "Si121": 2.38}, "moments_muB": {"cell": 1.0, "C6": 0.48, "Si121": 0.15, "H119": 0.12}, "gap_eV": {"r²SCAN+rVV10": 1.47, "HSE06-D3(BJ)": 2.05}, "dipole_e_Å": 0.95}, {"state": "the path's end", "is": "a minimum", "energy_eV": 0.25, "lengths_Å": {"Si121–H119": 1.49, "C6–H119": 2.46}, "stiff_vibrations_per_cm": [2167, 2224, 2230, 2230], "bonded_neighbours_Å": {"C6": "Si16 1.84, Si20 1.84, Si17 1.84", "H119": "Si121 1.49", "Si121": "H124 1.48, H123 1.48, H122 1.48, H119 1.49"}, "bader_charges_e": {"C6": -2.2, "H119": -0.63, "Si121": 2.58}, "moments_muB": {"cell": 1.0, "C6": 0.69}, "gap_eV": {"r²SCAN+rVV10": 1.36, "HSE06-D3(BJ)": 1.98}, "dipole_e_Å": 1.01}, {"state": "the surface after the step", "is": "a minimum", "bonded_neighbours_Å": {"C6": "Si17 1.84, Si16 1.84, Si20 1.84"}, "bader_charges_e": {"C6": -2.21}, "moments_muB": {"cell": 1.0, "C6": 0.74}, "gap_eV": {"r²SCAN+rVV10": 1.3, "HSE06-D3(BJ)": 1.94}, "band_edges_from_the_vacuum_eV": {"r²SCAN+rVV10": {"highest_filled": -4.28, "lowest_empty": -2.98}, "HSE06-D3(BJ)": {"highest_filled": -4.64, "lowest_empty": -2.7}}, "dipole_e_Å": 1.06}, {"state": "the leaving gas", "is": "a molecule of SiH₄", "lengths_Å": {"Si121–H119": 1.48}, "stiff_vibrations_per_cm": [2234, 2243, 2245, 2247], "bonded_neighbours_Å": {"H119": "Si121 1.48", "Si121": "H119 1.48, H122 1.48, H124 1.48, H123 1.48"}, "bader_charges_e": {"H119": -0.66, "Si121": 2.6}, "homo_lumo_gap_eV": {"r²SCAN+rVV10": 8.75, "HSE06-D3(BJ)": 9.01}}]}, "structures": {"about": "Positions in Å of the reacting groups and the atoms that hold them, with the vacuum along +z. The slab is periodic in its plane, so two bonded atoms may be printed a cell apart. The minima and saddles are r²SCAN+rVV10's.", "the path's start": "C6 3.55 3.07 15.64; Si16 4.44 1.54 15.04; Si17 1.77 3.08 15.04; Si20 4.44 4.61 15.05; H119 3.54 3.06 16.74; Si121 4.41 4.25 19.34; H122 3.00 4.57 19.00; H123 4.77 4.77 20.68; H124 4.68 2.80 19.24", "the saddle": "C6 3.55 3.07 15.54; Si16 4.44 1.53 15.05; Si17 1.76 3.08 15.05; Si20 4.44 4.62 15.05; H119 3.53 3.08 17.13; Si121 3.43 3.08 18.75; H122 2.12 3.63 19.16; H123 4.52 3.91 19.32; H124 3.56 1.69 19.26", "the path's end": "C6 3.55 3.07 15.48; Si16 4.45 1.53 15.05; Si17 1.76 3.07 15.05; Si20 4.45 4.62 15.05; H119 3.51 3.21 17.93; Si121 3.41 3.23 19.42; H122 2.09 3.78 19.82; H123 4.49 4.09 19.98; H124 3.56 1.86 19.95"}, "run_times": ["relaxations with the learned potential PET-MAD and D3(BJ) (120 atoms): 32 s on 8 vCPUs (AMD EPYC).", "search for the step's paths with the learned potential PET-MAD and D3(BJ) (124 atoms): 1,133 s on 16 vCPUs (Intel Xeon).", "single points of a molecule or a capped cluster in HSE06-D3(BJ), ωB97M-V, r²SCAN+rVV10, in a triple-zeta basis, in PySCF, 7 runs (4 to 18 atoms): 13 to 224 s each on 8 vCPUs (AMD EPYC, Intel Xeon).", "CCSD(T) of a molecule or a capped cluster in a triple-zeta basis, with MP2 in a quadruple-zeta one, in PySCF, 3 runs (4 to 14 atoms): 10 to 56 s each on 8 vCPUs (AMD EPYC, Intel Xeon).", "CCSD(T) of a molecule or a capped cluster in a triple-zeta basis, with MP2 in a quadruple-zeta one, in PySCF, 4 runs (13 to 18 atoms): 129 to 557 s each on 16 vCPUs (AMD EPYC, Intel Xeon)."]}